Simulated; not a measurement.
{"formula": "SrNbIr", "space_group": "P4/nmm", "property": "Bader charges", "method": {"name": "r²SCAN, with Bader's analysis of the density", "program": "our DFT code", "known_error": "In our tests on over 100 crystals, our DFT code's and VASP's mean charges of an element differed by 0.01 e in the median, and by about 0.3 e at most, in perchlorates, where our DFT code's match a calculation with all the electrons."}, "notes": ["A Bader charge is not an oxidation state: in a salt it's usually smaller, and in an alloy it also counts how the atoms share the space.", "Our own script averages the atoms' charges, and gives any maximum of the density on a bond between two like atoms of a non-metal or metalloid to those atoms.", "Electrons between the atoms, as in an electride, count as an atom's unless the density has a maximum there.", "The values leave out spin–orbit coupling."], "values": {"mean_charges_e": {"Sr": 1.29, "Nb": 1.08, "Ir": -2.37}, "mean_basin_volumes_Å3": {"Sr": 22.2, "Nb": 16.6, "Ir": 37.6}}, "structure": {"origin_choice": 2, "cell": {"a": 4.561, "c": 7.346}, "sites": [["Sr", "2c", 0.25, 0.25, 0.3548], ["Nb", "2a", 0.75, 0.25, 0], ["Ir", "2c", 0.25, 0.25, 0.8379]], "relaxed_in": "r²SCAN", "starting_structure": "a calculated one from the Alexandria database"}, "ground_state": {"method": "r²SCAN", "program": "our DFT code", "energy_above_hull_meV_per_atom": 14, "magnetic_order": "none"}, "run_times": {"this_property": ["Our DFT code, r²SCAN single point with Bader charges (6 atoms, 576 k-points): 18 s on 4 vCPUs (AMD EPYC)."]}}